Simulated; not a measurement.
{"formula": "AsS2", "space_group": "C2", "property": "lattice thermal conductivity", "of": {"temperature_K": 600}, "method": {"name": "the phonons' Boltzmann equation with three-phonon, four-phonon and isotope scattering, and wave-like tunnelling between branches, on forces from r²SCAN+rVV10", "program": "The DFT code, phono3py 4.13 and FourPhonon 1.3, with our own scripts for the force constants", "known_error": "In our tests near 300 K, some in PBEsol, crystals that were too anharmonic for this method or had imaginary modes came out at 0.3 to 4 times the measured value."}, "notes": ["An element's sites are numbered in the order in which the structure lists them.", "Wavevectors q are in the reciprocal axes of the conventional cell.", "The remaining notes are on the crystal's structure and ground state.", "The gap in r²SCAN+rVV10 is typically 20 to 30% too narrow, by our tests."], "caution": "Some of these results are doubtful; see the notes after them.", "values": {"conductivity_W_per_m_K": null}, "structure": {"cell": {"a": 14.36, "b": 4.114, "c": 11.344, "beta": 122.79}, "sites": [["As", "4c", 0.1321, 0, 0.4415], ["As", "4c", 0.1837, 0.9013, 0.0598], ["S", "4c", 0.031, 0.2404, 0.9368], ["S", "4c", 0.0848, 0.3411, 0.5635], ["S", "4c", 0.1711, 0.7656, 0.8589], ["S", "4c", 0.207, 0.3655, 0.3583]], "relaxed_in": "r²SCAN+rVV10", "starting_structure": "a calculated one from the Open Quantum Materials Database"}, "ground_state": {"method": "r²SCAN+rVV10", "program": "dft", "energy_above_hull_meV_per_atom": 16, "magnetic_order": "none"}, "notes_on_the_results": {"notes": ["The conductivity isn't settled, since at 600 K the calculated widths of its phonons are on average 8.0% of their frequencies, and we trust this perturbation theory only up to 8%. Without four-phonon scattering, whose calculated rates are unsure once they are so high, the mean width would be 4.1%. The fitted force constants give no imaginary phonon.", "Much of the heat would pass by tunnelling between modes, which this method overestimates in a crystal of weakly bound layers, chains or molecules. The solution itself came to 0.72 W/(m K), as a mean over directions. That and the figures below may be far off, and count as no values. In our tests, crystals that were too anharmonic mostly came out at 0.4 to 0.9 times their measured conductivities, but CuI at 4 times. The force constants were fitted to the forces in 142 randomly displaced supercells, with Born charges found by perturbation theory with r²SCAN.", "By direction, the solution came to 1.20 W/(m K) along a, 0.72 along b and 0.54 along c, and its principal values are 0.25, 0.72 and 1.20. The lowest lies 1° from the normal to a and b. The lowest isn't settled, since much of it is tunnelling between modes, which this method overestimates across weakly bound layers or chains.", "The heat capacity is 1.72 MJ/(m³ K). In displacements as large as classical thermal motion's, the cubic forces are 22% of the harmonic ones. The strongest bonds set that figure, which says little of a loosely held atom. Over all the modes, most of which carry little heat, the phonons' widths are on average 8.0% of their frequencies, and would be 4.1% without four-phonon scattering. Four-phonon collisions make 29% of the scattering of those that carry the heat.", "Half of the heat is carried by phonons below 40 cm⁻¹, and nine tenths below 136, in a spectrum that reaches 492 and whose widest gap runs from 391 to 483. Half is carried by free paths of over 5.9 nm, in modes that hold 1.1% of the heat capacity. Half is carried by phonons that are faster than 1.9 km/s, and half by those that live longer than 2.6 ps. These medians follow whichever modes still carry the heat, so more scattering can raise them.", "By frequency, in steps of 20 cm⁻¹ from zero, the shares of the heat are 20, 31, 22, 9, 5, 1, 3, 2 and 3%, with 5% above 180. By branch, counted from the lowest at each wavevector, the first 6 carry 18, 15, 21, 11, 9 and 4%, and the other 30 together 21%.", "These are the 8 modes with the largest shares of the heat on this mesh of 750 wavevectors, each with its number of equivalent wavevectors, its frequency, speed and lifetime, and their joint share: branch 3 at q = (1/5, 0, 0), ×2, 26 cm⁻¹, 5.2 km/s, 9.9 ps, 3.8%; branch 3 at q = (1/5, 1/15, 0), ×4, 31 cm⁻¹, 4.6 km/s, 6.5 ps, 3.4%; branch 3 at q = (1/5, 0, −1/5), ×2, 25 cm⁻¹, 4.8 km/s, 8.9 ps, 3.3%; branch 1 at q = (0, 1/15, 1/5), ×4, 13 cm⁻¹, 3.1 km/s, 10.0 ps, 2.4%; branch 3 at q = (1/5, 1/15, −1/5), ×4, 33 cm⁻¹, 3.8 km/s, 5.0 ps, 1.9%; branch 3 at q = (0, 1/15, 0), ×2, 19 cm⁻¹, 3.4 km/s, 12 ps, 1.9%; branch 2 at q = (0, 1/15, 0), ×2, 13 cm⁻¹, 2.4 km/s, 19 ps, 1.5%; branch 1 at q = (0, 1/15, 0), ×2, 6 cm⁻¹, 1.4 km/s, 31 ps, 0.9%. The modes nearest Γ also stand for the longer waves that the mesh misses, so their shares, and those of the lowest frequencies, depend on the mesh. The four-phonon rates are sampled at random, so the lifetime and share of a mode that is scattered mostly that way can be far off.", "It would be 36% higher without four-phonon scattering, the same with one isotope of each element, and 2% lower by relaxation times, which treat every collision as resisting the flow. Tunnelling between modes gives 31% of it, or 0.22 W/(m K), which is left out of the shares of the heat above. Our own correction for the longest sound waves, which phono3py's mesh samples poorly, gives 8% of the conductivity. In grains of 100 nm, whose walls scatter every phonon, it is 0.67 W/(m K), or 93% as much. Of the heat in those grains, tunnelling aside, half is carried below 43 cm⁻¹ and nine tenths below 150, and the lowest three branches carry 51%. Tunnelling isn't calculated again for the mean values without four-phonon scattering, with one isotope of each element and in grains, but is held at 0.22 W/(m K).", "By the fitted force constants, the lowest optical mode at Γ is 35 cm⁻¹, moving the atoms mostly along b, with 56% of its kinetic energy on As (28% on As1 and 28% on As2) and 44% on S (12% on S1 and 11% on S4); and the lowest mode of the waves that double the cell, at q = (0, 0, 1/2), is 10 cm⁻¹, with 55% of its kinetic energy on As (32% on As2 and 23% on As1) and 45% on S (13% on S1 and 13% on S3). Under 40 cm⁻¹ the fit can be off by tens of cm⁻¹, and can hide a weak instability.", "At 600 K its phonons are strongly damped. Heat then also shifts their frequencies, which is left out, and can change the value by a third or more.", "In its harmonic spectrum, by frozen waves, a mode at Γ or on the zone's boundary is too soft, beside the calculation's noise, to be sure of its frequency or that it's real."]}, "run_times": {"this_property": ["Drawing of randomly displaced supercells: 2 s on 4 vCPUs (AMD EPYC).", "r²SCAN+rVV10 single point, 146 runs: from 7 s (36 atoms, 2×2×2 k-mesh) to 49 s (60 atoms, 18 k-points) on 16 vCPUs, summing to 37 min.", "r²SCAN DFPT permittivity and Born charges with their ground state (12 atoms, 81 k-points, further k-points of its own for the field's response): 47 s on 16 vCPUs (AMD EPYC).", "phono3py and FourPhonon, phonon Boltzmann transport with three-phonon scattering and randomly sampled four-phonon processes, after a fit of force constants to given forces (12 atoms, 750 three-phonon q-points): 8.8 min on 16 vCPUs (AMD EPYC).", "Together these used 12 vCPU-hours."]}}